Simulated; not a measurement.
{"formula": "CsRbBeI4", "space_group": "P2_1/m", "property": "refractive index and optical absorption", "method": {"name": "r²SCAN+rVV10 by independent particles, moved to HSE06's gap, without excitons, local fields, phonons or spin–orbit coupling", "program": "dft", "known_error": "In our tests on 54 crystals with direct gaps over 1.2 eV, it missed the refractive index measured below the gap by 3% on average, while Abbe numbers were about a quarter too high, and absorption near the edge was often only half the measured."}, "notes": ["If p, d or f levels of I form a band edge, spin–orbit coupling mixes them, which can shrink the spread between polarisations.", "The onsets rest on HSE06's gap, which is too narrow in such halides, and leave out excitons, which lower a real edge and so take back part of that error. In our tests on five, that gap lay from 1.5 eV under the measured edge of absorption to 0.3 above it.", "The remaining notes are on the crystal's structure and ground state.", "The gap of a halide in r²SCAN+rVV10 is typically 25 to 35% too narrow, by our tests.", "With spin–orbit coupling a gap in r²SCAN+rVV10 is usually too narrow, so it needn't be nearer the real one than the gap without."], "caution": "Some of these results are doubtful; see the notes after them.", "structure": {"cell": {"a": 7.293, "b": 7.912, "c": 10.675, "beta": 110.71}, "sites": [["Cs", "2e", 0.1567, 0.25, 0.3972], ["Rb", "2e", 0.3046, 0.25, 0.9696], ["Be", "2e", 0.6651, 0.25, 0.7779], ["I", "2e", 0.8379, 0.25, 0.0223], ["I", "2e", 0.8934, 0.25, 0.66], ["I", "4f", 0.4615, 0.0008, 0.7196]], "relaxed_in": "r²SCAN+rVV10", "starting_structure": "a calculated one from the Alexandria database"}, "values": {"refractive_index_at_long_wavelengths": 1.86, "electronic_permittivity": 3.47, "refractive_index_at_589_nm": 1.91, "birefringence_at_long_wavelengths": 0.006, "birefringence_at_589_nm": 0.006, "abbe_number": 27, "onset_of_direct_absorption_at_1_per_μm_eV": 5.22, "onset_above_band_gap_eV": 0.19, "onset_of_direct_absorption_at_10_per_μm_eV": 5.59, "direct_absorption_at_589_nm_per_μm": 0, "efficiency_of_an_ideal_solar_cell_0.5_μm_thick_by_direct_absorption_percent": 0.0}, "ground_state": {"method": "r²SCAN+rVV10", "program": "dft", "energy_above_hull_meV_per_atom": 0, "magnetic_order": "none"}, "notes_on_the_results": {"notes": ["Every transition is moved up by 0.41 eV, which makes the least direct gap 5.03 eV, as in HSE06. That is also its band gap.", "The transition across r²SCAN+rVV10's least direct gap, at Γ, is allowed: its Kane energy 2|p|²/m is 1.87 eV, as a mean over polarisations.", "Some polarisation reaches 1 per μm at 5.07 eV, and at 5.35 eV all of them do, a spread of 0.28 eV. The first polarisation lies along b and the last at 15° from c, 90° apart.", "Up to 12 eV, the mean ε₂, smoothed by 0.1 eV, has a peak of 7.2 at 7.8 eV.", "Spin–orbit coupling, which is left out, narrows the least direct gap by 0.27 eV, and may move the onsets by as much."]}, "run_times": {"this_property": ["HSE06 single point with band energies (14 atoms, 12 k-points, bands at 8 k-points): 23 s on 16 vCPUs (Intel Xeon).", "r²SCAN+rVV10 single point with independent-particle optics (14 atoms, 30 k-points, 184 bands, k·p interpolation between the k-points): 3.6 min on 4 vCPUs (Intel Xeon).", "r²SCAN+rVV10 single point with independent-particle optics (14 atoms, 30 k-points, 1 k-point for the optics, 50 empty bands): 76 s on 4 vCPUs (Intel Xeon).", "Together these used 26 vCPU-minutes."]}}